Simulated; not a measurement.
{"formula": "RbTlBeCl4", "space_group": "P2_1/m", "property": "refractive index and optical absorption", "method": {"name": "r²SCAN with spin–orbit coupling, by independent particles, with the shift that would give HSE06's gap without the coupling, and without excitons, local fields or phonons", "program": "dft", "known_error": "In our tests it missed 15 measured gaps of compounds of Tl, Pb or Bi by 0.4 eV on average, mostly too low, and eight refractive indices were 4% too high."}, "notes": ["Each transition is smeared by 0.1 eV, which limits how well an onset is placed.", "In our tests on five halides of Tl or Pb, HSE06's gap with the coupling was 0.4 to 1.0 eV narrower than the measured one.", "The remaining notes are on the crystal's structure and ground state.", "Without spin–orbit coupling, the gap in r²SCAN+rVV10 of a halide of Tl or Pb is typically about 10% too narrow.", "With spin–orbit coupling a gap in r²SCAN+rVV10 is usually too narrow, so it needn't be nearer the real one than the gap without."], "values": {"refractive_index_at_long_wavelengths": 1.79, "electronic_permittivity": 3.19, "refractive_index_at_589_nm": 1.82, "refractive_index_at_589_nm_by_polarisation": {"nearly perpendicular to the bc plane": 1.81, "at 3° from c": 1.82, "along b": 1.83}, "birefringence_at_long_wavelengths": 0.017, "birefringence_at_589_nm": 0.021, "abbe_number": 32, "onset_of_direct_absorption_at_1_per_μm_eV": 5.32, "onset_above_band_gap_eV": 0.06, "onset_of_direct_absorption_at_10_per_μm_eV": 5.36, "direct_absorption_at_589_nm_per_μm": 0, "efficiency_of_an_ideal_solar_cell_0.5_μm_thick_by_direct_absorption_percent": 0.0}, "structure": {"cell": {"a": 6.545, "b": 6.73, "c": 8.993, "beta": 109.06}, "sites": [["Rb", "2e", 0.2051, 0.25, 0.0296], ["Tl", "2e", 0.3192, 0.25, 0.5887], ["Be", "2e", 0.8256, 0.25, 0.2323], ["Cl", "2e", 0.6059, 0.25, 0.3463], ["Cl", "2e", 0.6806, 0.25, -0.008], ["Cl", "4f", -0.0197, 0.5083, 0.7069]], "relaxed_in": "r²SCAN+rVV10", "starting_structure": "a calculated one from the Alexandria database"}, "ground_state": {"method": "r²SCAN+rVV10", "program": "dft", "energy_above_hull_meV_per_atom": 11, "magnetic_order": "none"}, "notes_on_the_results": {"notes": ["Every transition is moved up by 0.55 eV, which without the coupling would make the least direct gap 5.84 eV, as in HSE06. The coupling narrows r²SCAN's least direct gap by 0.52 eV, to 4.77 eV, which the shift makes 5.32 eV. It narrows r²SCAN's band gap by 0.44 eV, and the same change turns the 5.70 eV in HSE06 into 5.26 eV.", "All polarisations reach 1 per μm together, at 5.32 eV.", "Up to 12 eV, the mean ε₂, smoothed by 0.1 eV, has peaks of 2.5 at 5.6 eV, 3.8 at 7.2 eV and 4.2 at 10.4 eV.", "Without the coupling, by the same functional and shift, absorption would reach 1 per μm at 5.84 eV, which is 0.14 eV above its band gap of 5.70 eV; the spread between polarisations would be 0.08 eV; the index at 589 nm would be 1.81; the Abbe number would be 34.6; a film's efficiency would be 0.0%."]}, "run_times": {"this_property": ["r²SCAN single point, 2 runs (14 atoms): 12 s (24 k-points) and 33 s (96 k-points) on 4 vCPUs (Intel Xeon).", "r²SCAN single point with band energies, 3 runs (14 atoms, 24 k-points): from 9 s (bands at 54 k-points) to 14 s (bands at 86 k-points) on 16 vCPUs (Intel Xeon), summing to 33 s.", "HSE06 single point with band energies (14 atoms, 18 k-points, bands at 7 k-points): 14 s on 16 vCPUs (Intel Xeon).", "r²SCAN+SOC single point with band energies (14 atoms, 24 k-points, with a search for the band edges over many further k-points): 17 s on 16 vCPUs (Intel Xeon).", "r²SCAN+SOC single point with independent-particle optics (14 atoms, 30 k-points, 810-point k-mesh for the optics, 240 bands): 11 min on 16 vCPUs (Intel Xeon).", "r²SCAN single point with independent-particle optics (14 atoms, 30 k-points, 810-point k-mesh for the optics, 120 bands): 24 s on 16 vCPUs (AMD EPYC).", "r²SCAN single point with independent-particle optics (14 atoms, 54 k-points, 120 bands, k·p interpolation between the k-points): 1.9 min on 4 vCPUs (Intel Xeon).", "Together these used 3.5 vCPU-hours."]}}